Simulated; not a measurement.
{"formula": "FeSO3·3H2O", "space_group": "P2_1/c", "property": "one free layer's structure and bands, and the energy to peel it off the crystal", "method": {"name": "r²SCAN+U+rVV10 (U = 2.5 eV on Fe), with HSE06 for the gap that is marked so", "program": "dft", "known_error": "Layers with moments or a Hubbard U are all but untested against measurement, and in our tests of r²SCAN+rVV10 on others its exfoliation energies lay within the wide scatter of measurements for three crystals and 35% under the one measurement for a fourth, the gaps of 11 monolayers were on average a fifth narrower than tunnelling spectra give on a substrate (which itself narrows them), and the ionisation energies of three dichalcogenides were within 0.15 eV of the usual values on a substrate, so that with the narrow gaps their affinities came out 0.4 to 0.6 eV too large, while wide-gap BN's ionisation energy was 1.5 eV too small. Those tests were all without HSE06."}, "notes": ["Energies are for each Å² that the layer has in the crystal.", "The layers touch through hydrogen atoms and may be held by hydrogen bonds, which hold none of the crystals in our tests.", "The layer's gap and levels depend on the Hubbard U, and on the program: in our tests on three such layers, two programs' gaps differed by 0.03 to 0.5 eV.", "The layer's values leave out spin–orbit coupling.", "The free layer keeps the order of spins that it has within the crystal, and no other was tried.", "The shortest contact between the crystal's layers is H–O.", "The layer was relaxed with about 14 Å of vacuum between its images, keeping its symmetry, and wasn't tested for distortions or unstable vibrations. Its cell is converged to about 0.3% by its stress, with any steps made between relaxations in fixed cells.", "The space group and the ground state are the bulk crystal's, as are the sizes of the errors in the later notes, though their warnings about the method hold for the layer too.", "The remaining notes are on the crystal's structure and ground state.", "In our tests on oxides, the gap in r²SCAN with a U missed measured ones by 0.5 eV on average, and was about as often too wide as too narrow.", "r²SCAN+U+rVV10 can choose the wrong magnetic order, or give one to a crystal that really has none."], "caution": "Some of these results are doubtful; see the notes after them.", "values": {"exfoliation_energy_meV_per_Å2": 41.5, "exfoliation_energy_meV_per_atom": 53, "exfoliation_energy_without_relaxing_the_layer_meV_per_Å2": 61.8, "layer_band_gap_eV": 3.58, "layer_gap_is_direct": null, "layer_least_direct_gap_eV": 3.59, "layer_least_direct_gap_at": "Γ", "layer_band_gap_hse06_eV": 4.0, "layer_ionisation_energy_eV": 4.57, "layer_electron_affinity_eV": 0.99, "layer_magnetic_order": "antiferromagnetic", "layer_thickness_between_outermost_nuclei_Å": 7.27, "layer_strain_when_freed_percent": {"least": -3.9, "greatest": 0.4}, "layer_spacing_in_the_crystal_Å": 7.0, "shortest_contact_between_layers_Å": 1.69}, "structure": {"free_layer": {"layer_group_in_its_standard_setting": "p2_1/b11", "cell": {"a": 7.93, "b": 8.713, "gamma": 90.0}, "columns": ["element", "x", "y", "height_Å", "moment_within_its_sphere_μB"], "atoms": [["Fe", 0.1345, 0.5516, -1.165, -3.44], ["Fe", 0.3655, 0.0516, -1.165, 3.44], ["Fe", 0.6345, 0.9484, 1.165, 3.44], ["Fe", 0.8655, 0.4484, 1.165, -3.44], ["H", 0.0538, 0.6722, -3.634, 0.0], ["H", 0.4462, 0.1722, -3.634, 0.0], ["H", 0.1638, 0.3251, -2.924, 0.0], ["H", 0.3362, 0.8251, -2.924, 0.0], ["H", 0.0775, 0.8153, -2.703, 0.0], ["H", 0.4225, 0.3153, -2.703, 0.0], ["H", 0.525, 0.8223, -2.477, 0.0], ["H", 0.975, 0.3223, -2.477, 0.0], ["H", 0.0028, 0.0639, -1.773, 0.0], ["H", 0.4972, 0.5639, -1.773, 0.0], ["H", 0.0785, 0.9202, -0.957, 0.0], ["H", 0.4215, 0.4202, -0.957, 0.0], ["H", 0.5785, 0.5798, 0.957, 0.0], ["H", 0.9214, 0.0798, 0.957, 0.0], ["H", 0.5028, 0.4361, 1.773, 0.0], ["H", 0.9972, 0.9361, 1.773, 0.0], ["H", 0.025, 0.6777, 2.477, 0.0], ["H", 0.475, 0.1777, 2.477, 0.0], ["H", 0.5775, 0.6847, 2.703, 0.0], ["H", 0.9225, 0.1847, 2.703, 0.0], ["H", 0.6638, 0.1749, 2.924, 0.0], ["H", 0.8362, 0.6749, 2.924, 0.0], ["H", 0.5538, 0.8278, 3.634, 0.0], ["H", 0.9462, 0.3278, 3.634, 0.0], ["S", 0.7178, 0.2206, -1.072, 0.0], ["S", 0.7822, 0.7206, -1.072, 0.0], ["S", 0.2178, 0.2794, 1.072, 0.0], ["S", 0.2822, 0.7794, 1.072, 0.0], ["O", 0.1275, 0.7175, -2.977, -0.01], ["O", 0.3725, 0.2175, -2.977, 0.01], ["O", 0.072, 0.3921, -2.655, -0.01], ["O", 0.428, 0.8921, -2.655, 0.01], ["O", 0.657, 0.68, -2.161, 0.0], ["O", 0.843, 0.18, -2.161, 0.0], ["O", 0.103, 0.996, -1.653, 0.01], ["O", 0.397, 0.496, -1.653, -0.01], ["O", 0.6289, 0.0664, -0.718, 0.04], ["O", 0.8711, 0.5664, -0.718, -0.04], ["O", 0.1743, 0.7519, -0.188, -0.03], ["O", 0.3256, 0.2519, -0.188, 0.03], ["O", 0.6744, 0.7481, 0.188, 0.03], ["O", 0.8257, 0.2481, 0.188, -0.03], ["O", 0.1289, 0.4336, 0.718, -0.04], ["O", 0.3711, 0.9336, 0.718, 0.04], ["O", 0.603, 0.504, 1.653, -0.01], ["O", 0.897, 0.004, 1.653, 0.01], ["O", 0.157, 0.82, 2.161, 0.0], ["O", 0.343, 0.32, 2.161, 0.0], ["O", 0.572, 0.1079, 2.655, 0.01], ["O", 0.928, 0.6079, 2.655, -0.01], ["O", 0.6275, 0.7825, 2.977, 0.01], ["O", 0.8725, 0.2825, 2.977, -0.01]], "relaxed_in": "r²SCAN+U+rVV10 (U = 2.5 eV on Fe)"}, "bulk_crystal": {"cell": {"a": 7.226, "b": 7.898, "c": 9.065, "beta": 104.44}, "sites": [["Fe", "4e", 0.1602, 0.1439, 0.4799], ["H", "4e", 0.1462, 0.0665, 0.1196], ["H", "4e", 0.2423, -0.001, 0.9904], ["H", "4e", 0.3233, 0.5129, 0.2585], ["H", "4e", 0.3874, 0.1772, 0.7574], ["H", "4e", 0.4864, 0.0724, 0.3669], ["H", "4e", 0.4757, 0.7275, 0.0184], ["S", "4e", 0.1539, 0.7084, 0.8105], ["O", "4e", 0.0184, 0.1797, 0.2567], ["O", "4e", 0.1032, 0.6222, 0.9492], ["O", "4e", 0.2117, 0.1003, 0.0428], ["O", "4e", 0.3121, 0.6654, 0.3849], ["O", "4e", 0.3528, 0.077, 0.6911], ["O", "4e", 0.4253, 0.1707, 0.4008]], "relaxed_in": "r²SCAN+U+rVV10 (U = 2.5 eV on Fe)", "starting_structure": "a calculated one from the Materials Project"}}, "ground_state": {"method": "r²SCAN+U+rVV10", "program": "dft", "energy_above_hull_meV_per_atom": 33, "magnetic_order": "antiferromagnetic"}, "notes_on_the_results": {"notes": ["The layer changes its shape when it's freed, with atoms moving by up to 1.4 Å.", "The layer's gap comes out indirect, with its valence top at Γ and its conduction bottom at S, but by under 0.1 eV, too little for the method to settle.", "In HSE06, by the DFT code, at the same positions and without spin–orbit coupling, the layer's gap is 4.00 eV. The crystal's gap in HSE06 is 4.19 eV.", "Its electrons with a Hubbard U keep the orbitals that they fill in the crystal.", "The remaining notes are on the crystal's structure and ground state.", "Two compounds that might be among its lowest competing phases, Fe₇S₈ (from the Materials Project, space group C2/c, with 30 atoms in its primitive cell) and Fe₇S₈ (from the Materials Project, space group P3_121, with 45 atoms in its primitive cell), went uncalculated, so the energy above the hull may be too low."]}, "run_times": {"this_property": ["r²SCAN+U+rVV10 single point, 17 runs (56 atoms, spin-polarised): from 48 s (36 k-points) to 2.7 min (9 k-points, cell with vacuum) on 16 vCPUs, summing to 27 min.", "r²SCAN+U+rVV10 relaxation in a fixed cell, 7 runs (56 atoms, 9 k-points, spin-polarised, cell with vacuum): from 4.6 min (4 steps) to 28 min (21 steps) on 16 vCPUs (AMD EPYC), summing to 81 min.", "r²SCAN+U+rVV10 single point with band energies, 2 runs (56 atoms, 9 k-points, spin-polarised, cell with vacuum): 4.6 min (bands at 28 k-points) and 6.3 min (bands at 42 k-points) on 16 vCPUs (AMD EPYC).", "HSE06 single point with band energies, 2 runs (56 atoms, 4 k-points, bands at 2 k-points, spin-polarised, cell with vacuum): 27 to 37 min each on 32 vCPUs.", "HSE06 single point with band energies (56 atoms, 12 k-points, bands at 4 k-points, spin-polarised): 11 min on 16 vCPUs (AMD EPYC).", "PBEsol+U single point, 2 runs (56 atoms, 4 k-points, spin-polarised, cell with vacuum): 23 to 42 s each on 16 vCPUs (AMD EPYC).", "PBEsol+U search for the lowest filling of the orbitals (56 atoms, 4 k-points, spin-polarised, cell with vacuum, light settings): 66 s on 16 vCPUs (AMD EPYC).", "Together these used 69 vCPU-hours."]}}